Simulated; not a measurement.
{"material": "amorphous Sn₆₅Zn₃₅ oxide", "family": "amorphous oxide semiconductors", "design": {"base": "Zn", "second": "Sn", "second_percent": 65, "third": null, "third_percent": 0, "fourth": null, "fourth_percent": 0}, "nominal_atomic_percent": {"O": 62.26, "Sn": 24.53, "Zn": 13.21}, "method": "One cell of this glass, which learned potentials quenched from the melt and DFT then relaxed. One cell's values scatter about the glass's. Springs kept the hot anions from pairing. So fast a quench leaves more disorder than a real glass has, and the composition may really crystallise or unmix. VASP then calculated the cells in r²SCAN+rVV10 at one k-point, without spin. A cell counts as relaxed if no force is over 0.15 eV/Å. A learned potential proposes how the ions follow a strain or a field, and directions in which it slides are pinned. That can leave one cell's modulus a fifth too high. The moduli are Voigt's averages, an upper bound. Neighbours are counted within 1.32 times the cation's usual distance to its three nearest anions, and their means are over the cations. The mean bond length averages each kind of bond's median. The formation energy is from the elements' crystals and molecules, whose runs had their own cutoff and k-meshes, with no correction. The electrons' responses are plain r²SCAN's. ε∞ is from our DFT code, by perturbation theory on a 3×3×3 mesh, with the cells as VASP had relaxed them. The ions' part of κ is VASP's, with Born charges from a finite field at one k-point. The spectrum is VASP's, of independent electrons on a 3×3×3 mesh, with the empty bands raised by HSE06's shift. Tauc's line is fitted where α is 30,000 to 200,000 per cm, and no gap is given where it ends well below the cells' lowest transitions. The index is at 633 nm, from our DFT code's ε∞, with that spectrum's dispersion.", "check_against_measurements": {"summary": "Against measurements on dense films and bulk glasses of oxides and oxynitrides, this method's mean error, and its root-mean-square error in a change, were: density 1% low and 5% (45 cases); Young's modulus 18% low and 21% (29 cases); index 1% high and 3% (34 cases); dielectric constant κ 3% low and 37% (76 cases); Tauc gap 13% low and 23% (31 cases, and 1 with no value). Over amorphous materials of all sorts, they were 1% high and 2% for 50 bond lengths, and 1% high and 13% for 53 coordination numbers. No formation energy or thermal conductivity was compared. Those cases had ε∞ from VASP's finite field at one k-point, so the index and κ with our DFT code's ε∞ haven't been compared with measurements.", "properties": {"density": {"bar": "met", "least_change_taken_as_resolved": "12%"}, "Young's modulus": {"bar": "missed, with an error in a change of 21% (23% among films), against a bar of 11% and 64% for predicting no change", "least_change_taken_as_resolved": "26%"}, "refractive index": {"bar": "missed, with an error in a change of 4.1% among films, against a bar of 3.5% and 19% for predicting no change", "least_change_taken_as_resolved": "7%"}, "dielectric constant κ": {"bar": "missed, with an error in a change of 37% (45% among films), against a bar of 15% and 90% for predicting no change", "least_change_taken_as_resolved": "57%"}, "mean bond length": {"bar": "missed, with an error in a change of 2.7% among films, against a bar of 2% and 22% for predicting no change", "least_change_taken_as_resolved": "4%"}, "mean coordination number": {"bar": "missed, with an error in a change of 13% (15% among films), against a bar of 10% and 69% for predicting no change", "least_change_taken_as_resolved": "17%"}}}, "atoms_in_the_cell": {"O": 61, "Sn": 24, "Zn": 13}, "density_g_per_cm3": 6.392, "youngs_modulus_gpa": 122.959, "mean_coordination": 5.405, "mean_bond_length_angstrom": 2.044, "formation_energy_ev_per_atom": -1.711, "static_dielectric_constant": 14.031, "refractive_index": 2.126, "bulk_modulus_gpa": 126.827, "shear_modulus_gpa": 45.934, "electronic_dielectric_constant": 4.286, "hse06_gap_between_levels_at_gamma_ev": 2.182, "failures": [], "structure_from_the_learned_potential": {"cubic_cell_side_angstrom": 10.689, "positions_angstrom": {"O": [[6.068, 1.765, 6.26], [3.185, 6.22, 1.537], [9.953, 4.976, 6.936], [7.37, 3.992, 5.821], [4.037, 4.603, 6.072], [8.462, 9.058, 2.287], [6.626, 3.977, 8.764], [5.828, 4.916, 3.776], [10.226, 7.017, 8.727], [10.111, 7.342, 3.716], [4.307, 3.054, 8.187], [2.138, 8.23, 9.743], [7.285, 7.014, 9.568], [1.509, 5.121, 5.157], [7.969, 10.682, 4.611], [6.167, 6.053, 6.861], [1.372, 10.211, 6.95], [2.085, 5.385, 7.742], [9.856, 1.408, 9.597], [4.196, 0.932, 0.628], [0.836, 2.886, 0.682], [4.6, 9.005, 9.458], [8.941, 7.602, 6.007], [2.808, 3.454, 2.642], [3.838, 7.9, 7.181], [9.381, 6.839, 0.724], [5.356, 10.08, 5.426], [4.178, 1.441, 3.923], [10.465, 9.967, 4.048], [4.494, 6.274, 9.476], [1.035, 2.957, 8.287], [3.102, 3.528, 10.509], [9.378, 10.027, 8.096], [9.01, 5.218, 4.43], [0.932, 8.238, 1.715], [2.795, 9.8, 4.135], [6.849, 7.717, 4.356], [8.848, 3.895, 1.835], [3.759, 7.135, 4.221], [10.065, 9.531, 0.029], [7.081, 2.133, 3.074], [7.777, 1.512, 0.37], [9.706, 1.619, 6.519], [9.43, 4.154, 9.79], [6.823, 8.92, 7.636], [5.943, 3.868, 0.627], [5.748, 10.267, 2.77], [3.538, 8.948, 1.646], [2.179, 2.303, 5.662], [1.308, 7.574, 5.928], [3.914, 0.219, 7.441], [7.146, 9.557, 0.141], [5.559, 7.337, 1.299], [1.785, 0.498, 1.732], [1.091, 5.725, 10.441], [0.685, 5.03, 2.613], [9.619, 0.974, 1.978], [6.561, 0.722, 8.994], [10.321, 2.814, 4.218], [7.565, 6.038, 2.247], [1.819, 0.442, 9.291]], "Sn": [[0.298, 7.682, 10.482], [0.208, 0.949, 7.926], [1.46, 3.438, 4.043], [10.484, 6.302, 5.488], [5.642, 7.424, 8.261], [9.58, 2.561, 0.557], [5.894, 10.669, 7.259], [7.167, 5.876, 5.078], [2.982, 6.404, 6.048], [6.882, 3.97, 2.327], [8.489, 10.621, 9.763], [7.488, 7.683, 0.94], [5.777, 3.761, 6.954], [9.562, 5.769, 2.467], [2.01, 4.589, 1.159], [2.352, 1.658, 0.09], [3.85, 7.624, 0.181], [0.26, 4.988, 8.699], [8.641, 8.768, 4.284], [2.79, 9.483, 8.284], [0.038, 10.026, 1.941], [3.697, 0.076, 2.486], [6.112, 0.959, 4.339], [2.638, 3.503, 7.201]], "Zn": [[7.922, 5.234, 9.461], [4.692, 4.386, 9.834], [5.448, 10.447, 10.481], [6.509, 2.487, 9.997], [9.28, 3.417, 5.912], [8.876, 8.177, 7.848], [7.635, 0.278, 2.028], [1.21, 9.354, 5.195], [3.277, 0.601, 5.521], [4.784, 6.151, 2.736], [9.66, 1.052, 4.589], [2.426, 7.882, 2.908], [5.114, 8.635, 4.211]]}}, "structure_relaxed_by_dft": {"cubic_cell_side_angstrom": 10.669, "positions_angstrom": {"O": [[6.064, 1.772, 6.245], [3.173, 6.208, 1.532], [9.942, 4.96, 6.922], [7.366, 3.993, 5.819], [4.03, 4.581, 6.061], [8.441, 9.04, 2.279], [6.619, 3.992, 8.748], [5.812, 4.907, 3.781], [10.199, 6.992, 8.702], [10.096, 7.333, 3.71], [4.314, 3.026, 8.181], [2.126, 8.211, 9.719], [7.274, 7.019, 9.541], [1.509, 5.121, 5.133], [7.948, 10.663, 4.605], [6.135, 6.054, 6.841], [1.379, 10.199, 6.927], [2.09, 5.362, 7.736], [9.841, 1.402, 9.581], [4.19, 0.942, 0.631], [0.838, 2.882, 0.675], [4.59, 8.995, 9.44], [8.9, 7.576, 5.994], [2.823, 3.433, 2.622], [3.828, 7.892, 7.163], [9.356, 6.822, 0.712], [5.346, 10.06, 5.423], [4.158, 1.441, 3.921], [10.443, 9.946, 4.039], [4.481, 6.269, 9.457], [1.037, 2.934, 8.279], [3.102, 3.525, 10.472], [9.37, 10.001, 8.074], [8.994, 5.205, 4.416], [0.921, 8.207, 1.708], [2.795, 9.766, 4.125], [6.825, 7.709, 4.335], [8.834, 3.895, 1.828], [3.745, 7.108, 4.225], [10.046, 9.516, 0.024], [7.071, 2.14, 3.083], [7.762, 1.511, 0.379], [9.68, 1.61, 6.498], [9.414, 4.135, 9.772], [6.815, 8.911, 7.616], [5.931, 3.858, 0.637], [5.736, 10.255, 2.759], [3.516, 8.935, 1.642], [2.174, 2.294, 5.659], [1.298, 7.56, 5.947], [3.913, 0.225, 7.444], [7.129, 9.527, 0.122], [5.544, 7.317, 1.294], [1.776, 0.501, 1.73], [1.085, 5.711, 10.42], [0.692, 5.02, 2.602], [9.61, 0.977, 1.986], [6.568, 0.732, 8.973], [10.318, 2.809, 4.203], [7.549, 6.036, 2.253], [1.82, 0.43, 9.28]], "Sn": [[0.292, 7.665, 10.453], [0.203, 0.943, 7.905], [1.482, 3.43, 4.035], [10.462, 6.293, 5.48], [5.631, 7.42, 8.247], [9.565, 2.554, 0.561], [5.889, 10.662, 7.245], [7.156, 5.878, 5.073], [2.975, 6.384, 6.046], [6.874, 3.971, 2.333], [8.473, 10.6, 9.74], [7.471, 7.671, 0.939], [5.769, 3.76, 6.941], [9.553, 5.762, 2.457], [2.013, 4.577, 1.15], [2.351, 1.659, 0.085], [3.838, 7.616, 0.183], [0.264, 4.965, 8.684], [8.615, 8.755, 4.276], [2.784, 9.465, 8.267], [0.04, 10.002, 1.936], [3.687, 0.078, 2.48], [6.092, 0.96, 4.33], [2.646, 3.479, 7.205]], "Zn": [[7.927, 5.244, 9.443], [4.702, 4.394, 9.829], [5.439, 10.442, 10.462], [6.513, 2.493, 9.968], [9.267, 3.407, 5.895], [8.833, 8.149, 7.842], [7.62, 0.287, 2.031], [1.202, 9.326, 5.183], [3.264, 0.586, 5.525], [4.772, 6.139, 2.731], [9.64, 1.056, 4.554], [2.409, 7.856, 2.912], [5.079, 8.61, 4.225]]}}, "run_times": ["r²SCAN response to a field in our DFT code, 4 runs (98 to 101 atoms): 26 to 29 s each on one H100."]}